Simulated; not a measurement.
{"formula": "RaV2O6", "space_group": "C222", "property": "relaxed structure and formation energy", "method": {"name": "r²SCAN", "program": "dft", "known_error": "On oxides and halides in our tests, it missed measured formation enthalpies by 0.07 eV per atom and volumes by 1% on average."}, "notes": ["DFT took every step of the relaxation. No distortion of lower symmetry was looked for, except any that an order of spins or orbitals brings, so the crystal may be unstable against one.", "The values with spin–orbit coupling rest on a further run, with no atom moved. All the others leave it out.", "The hull is built from a list of measured and predicted phases of these elements, in the same method. Most of those were relaxed by a learned potential and then loosely by DFT, which in a few left the potential's cell as it was.", "In our tests the cohesive energies of 22 transition metals missed by 0.4 eV per atom on average, and a compound carries its elements' errors in proportion.", "A label such as Ra1 counts that element's sites, in the structure's order.", "The formation energy is relative to bcc Ra, bcc V and O₂ molecules.", "Nearly all the compounds of Ra from which the hull is built are copies of like elements' compounds, so a missing competing phase is likelier than usual.", "Radium has no stable isotope, so this crystal is radioactive.", "In our tests on thirteen oxides of pentavalent V, the gap in r²SCAN was from 13% narrower than the measured one to 30% wider, and more often wider."], "values": {"formation_energy_eV_per_atom": -2.818, "energy_above_hull_meV_per_atom": 0, "cohesive_energy_eV_per_atom": 5.91, "band_gap_eV": 3.1, "gap_is_direct": false, "least_direct_gap_eV": 3.16, "density_g_per_cm3": 4.74, "volume_Å3_per_atom": 16.5, "magnetic_order": "none", "formation_energy_with_spin_orbit_eV_per_atom": -2.817, "band_gap_with_spin_orbit_eV": 3.09, "least_direct_gap_with_spin_orbit_eV": 3.14, "dimensions_of_bonding": 3, "is_polar": false, "nearest_neighbours_Å": {"V–O": 1.63, "Ra–O": 2.78}, "neighbours": {"Ra1": "12 O (4 at 2.83, 4 at 3.01 and 4 at 3.29 Å)", "Ra2": "10 O at 2.78 to 3.05 Å", "V1 and V2": "4 O at 1.63 to 1.81 Å [VO₄ tetrahedron, angles 103 to 113°]", "O1": "2 V at 1.77 Å (173° apart)", "O2": "1 V at 1.64 Å and 2 Ra at 2.87 and 3.29 Å", "O3": "1 V at 1.66 Å and 3 Ra (1 at 2.83, 1 at 3.04 and 1 at 3.05 Å)", "O4": "1 V at 1.63 Å and 2 Ra at 2.78 and 2.97 Å", "O5": "2 V at 1.79 and 1.81 Å (151° apart) and 1 Ra at 3.01 Å"}, "shortest_distances_of_other_pairs_Å": {"V–V": 3.49, "Ra–V": 3.61}, "lowest_mixture_of_other_formulas": [{"formula": "Ra3V4O13", "space_group": "C2/c", "share_of_atoms": 0.667, "formation_energy_eV_per_atom": -2.92, "structure_is_by_analogy": true}, {"formula": "RaV8O21", "space_group": "P-1", "share_of_atoms": 0.333, "formation_energy_eV_per_atom": -2.574, "structure_is_by_analogy": true}], "energy_above_that_mixture_meV_per_atom": -13}, "structure": {"cell": {"a": 8.599, "b": 12.809, "c": 8.091}, "sites": [["Ra", "2a", 0, 0, 0], ["Ra", "4h", 0, 0.1634, 0.5], ["V", "4k", 0.25, 0.25, 0.9405], ["V", "8l", 0.1729, 0.4262, 0.2584], ["O", "4j", 0, 0.5, 0.2446], ["O", "8l", 0.0977, 0.2229, 0.8256], ["O", "8l", 0.1719, -0.0006, 0.7023], ["O", "8l", 0.1651, 0.3409, 0.4081], ["O", "8l", 0.2195, 0.365, 0.0655]], "relaxed_in": "r²SCAN", "before_relaxation": {"source": "a guess, made by putting other elements into another crystal's structure, with its cell estimated from like compounds, by learned potentials and a fit to DFT's volumes", "space_group": "C222", "cell": {"a": 8.603, "b": 12.877, "c": 8.058}, "sites": [["Ra", "2a", 0, 0, 0], ["Ra", "4h", 0, 0.1645, 0.5], ["V", "4k", 0.25, 0.25, 0.9344], ["V", "8l", 0.1761, 0.4268, 0.2596], ["O", "4j", 0, 0.5, 0.2453], ["O", "8l", 0.0931, 0.2251, 0.8175], ["O", "8l", 0.1661, 0.0014, 0.7005], ["O", "8l", 0.168, 0.34, 0.4131], ["O", "8l", 0.2247, 0.3665, 0.0619]]}}, "notes_on_the_results": {"notes": ["Through its 12 O, Ra1 shares faces with 4 Ra, and edges with 8 V. Through its 10 O, Ra2 shares faces with 3 Ra, edges with 2 Ra and 2 V, and corners with 6 V. Through its 4 O, each V shares edges with 2 Ra, and corners with 2 Ra and 2 V (V–O–V 151 to 173°).", "Another structure of this formula, one built by analogy with a form of BaNb₂O₆, in space group P2_1/c, lies 24 meV per atom above the crystal.", "The relaxed crystal is itself among the listed phases, one built by analogy with a form of BaV₂O₆.", "No moments survive from a start with parallel spins.", "The band gap is indirect, from the zone-boundary point k = (0, 1, 0) to the zone-boundary point k = (0, 1, 0.5). The least direct gap lies at the zone-boundary point k = (0, 1, 0). Here k is in the reciprocal axes of the conventional cell."]}, "run_times": {"relaxation_and_ground_state": ["r²SCAN single point, 2 runs (27 atoms): 45 s (16 k-points) and 3.7 min (3×3×3 k-mesh, spin-polarised) on 4 vCPUs (Intel Xeon).", "r²SCAN single point (27 atoms, 90 k-points): 34 s on 16 vCPUs (Intel Xeon).", "r²SCAN relaxation (27 atoms, 3×3×3 k-mesh, 10 steps): 2.1 min on 16 vCPUs (Intel Xeon).", "r²SCAN single point with band energies (27 atoms, 3×3×3 k-mesh, bands at 33 k-points): 51 s on 16 vCPUs (Intel Xeon).", "r²SCAN single point with band energies (27 atoms, 3×3×3 k-mesh, bands at 8 k-points): 1.7 min on 4 vCPUs (Intel Xeon).", "r²SCAN+SOC single point with band energies (27 atoms, 16 k-points, bands at 9 k-points): 93 s on 16 vCPUs (AMD EPYC).", "Together these used 1.8 vCPU-hours."]}}